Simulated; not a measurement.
{"series": "Capture at the (+3/+2) level of defects on a site of N in β-Si₃N₄", "what_changes": "the atom that is put in", "about": "These values are gathered from the members' own records, and the series may have further members that aren't given here. A pair of members is compared in the methods that have both. The methods disagree on it if two put it in opposite orders, each by more than any stated margin, and it's otherwise too close to tell if one is within that margin. Signs are counted likewise. A percentage is null where the mean size is within the margin. Agreement between methods doesn't show that they're right.", "quantities": [{"quantity": "the level above the valence band, in eV", "methods_and_checks": ["DFT, in supercells of 120 to 224 sites, with the screened hybrid HSE06, r²SCAN with 1/ε∞ of exact exchange (DD-r²SCAN), the middle-range hybrid HISS and plain r²SCAN. Each has its own band edges and its own curves, along the line between the two charges' minima. A small v is a vacancy. HSE06's levels passed their lab check, missing 55 measured ones, mostly in Si, Ge and GaN, by 0.13 eV on average (10% of the gap), while HISS's and r²SCAN's failed it. HSE06's differences within a host missed by 0.14 eV, nearly their own mean size, its only three in oxides were about 0.4 eV too shallow, and no gate oxide or silicon nitride was checked."], "members": [{"member": "v_N", "note": "It lies on site 1 of N's 2 kinds (3 Si at a mean 1.73 Å in the crystal). +2 is never the stable charge.", "HSE06": 1.07, "DD-r²SCAN": 1.57, "HISS": 1.63, "r²SCAN": 0.3}, {"member": "Sb_N", "note": "It lies on site 2 of N's 2 kinds (3 Si at a mean 1.74 Å in the crystal). Its own record has further notes. In Sb_N(+3), Sb has left its site. In Sb_N(+2), Sb has left its site.", "HSE06": 0.52, "DD-r²SCAN": 1.02, "HISS": 0.88, "r²SCAN": 0.02}], "agreement": {"margin": 0.03, "all methods": {"on_each_member's_sign": {"agree": 1, "disagree": 0, "too_close_to_tell": 1}, "on_each_pair's_order": {"agree": 1, "disagree": 0}}, "DD-r²SCAN against HSE06": {"on_each_member's_sign": {"agree": 2, "disagree": 0}, "on_each_pair's_order": {"agree": 1, "disagree": 0}, "mean_difference": 0.5, "mean_absolute_difference_as_percent_of_the_mean_size": 62.9, "mean_absolute_difference_in_changes_between_members_as_percent_of_their_mean_size": 0.0}, "HISS against HSE06": {"on_each_member's_sign": {"agree": 2, "disagree": 0}, "on_each_pair's_order": {"agree": 1, "disagree": 0}, "mean_difference": 0.46, "mean_absolute_difference_as_percent_of_the_mean_size": 57.9, "mean_absolute_difference_in_changes_between_members_as_percent_of_their_mean_size": 36.4}, "r²SCAN against HSE06": {"on_each_member's_sign": {"agree": 1, "disagree": 0, "too_close_to_tell": 1}, "on_each_pair's_order": {"agree": 1, "disagree": 0}, "mean_difference": -0.635, "mean_absolute_difference_as_percent_of_the_mean_size": 79.9, "mean_absolute_difference_in_changes_between_members_as_percent_of_their_mean_size": 49.1}}}, {"quantity": "the mean of the two charges' relaxation energies, in eV", "methods_and_checks": ["DFT, in supercells of 120 to 224 sites, with the screened hybrid HSE06, r²SCAN with 1/ε∞ of exact exchange (DD-r²SCAN), the middle-range hybrid HISS and plain r²SCAN. Each has its own band edges and its own curves, along the line between the two charges' minima. A small v is a vacancy. These missed their lab check: 20 in HSE06, mostly in GaN, were too large by 0.17 eV on average (53% of their mean), as an offset and not a factor, though changes within a host were good to 28%."], "members": [{"member": "v_N", "note": "It lies on site 1 of N's 2 kinds (3 Si at a mean 1.73 Å in the crystal). +2 is never the stable charge.", "HSE06": 1.91, "DD-r²SCAN": 1.9, "HISS": 1.96, "r²SCAN": 1.78}, {"member": "Sb_N", "note": "It lies on site 2 of N's 2 kinds (3 Si at a mean 1.74 Å in the crystal). Its own record has further notes. In Sb_N(+3), Sb has left its site. In Sb_N(+2), Sb has left its site.", "HSE06": 0.82, "DD-r²SCAN": 0.86, "HISS": 0.89, "r²SCAN": 0.76}], "agreement": {"margin": 0.03, "all methods": {"on_each_member's_sign": {"agree": 2, "disagree": 0}, "on_each_pair's_order": {"agree": 1, "disagree": 0}}, "DD-r²SCAN against HSE06": {"on_each_member's_sign": {"agree": 2, "disagree": 0}, "on_each_pair's_order": {"agree": 1, "disagree": 0}, "mean_difference": 0.015, "mean_absolute_difference_as_percent_of_the_mean_size": 1.8, "mean_absolute_difference_in_changes_between_members_as_percent_of_their_mean_size": 4.6}, "HISS against HSE06": {"on_each_member's_sign": {"agree": 2, "disagree": 0}, "on_each_pair's_order": {"agree": 1, "disagree": 0}, "mean_difference": 0.06, "mean_absolute_difference_as_percent_of_the_mean_size": 4.4, "mean_absolute_difference_in_changes_between_members_as_percent_of_their_mean_size": 1.8}, "r²SCAN against HSE06": {"on_each_member's_sign": {"agree": 2, "disagree": 0}, "on_each_pair's_order": {"agree": 1, "disagree": 0}, "mean_difference": -0.095, "mean_absolute_difference_as_percent_of_the_mean_size": 7.0, "mean_absolute_difference_in_changes_between_members_as_percent_of_their_mean_size": 6.4}}}, {"quantity": "the classical barrier to capturing a hole, in eV, where the level is in the gap and the curves give one under 2.5", "methods_and_checks": ["DFT, in supercells of 120 to 224 sites, with the screened hybrid HSE06, r²SCAN with 1/ε∞ of exact exchange (DD-r²SCAN), the middle-range hybrid HISS and plain r²SCAN. Each has its own band edges and its own curves, along the line between the two charges' minima. A small v is a vacancy. These missed their lab check: half of 16 in HSE06 were 0.12 to 2.3 eV where the measured activation energy is under 0.09, so a high one doesn't show that the real capture is slow."], "members": [{"member": "v_N", "note": "It lies on site 1 of N's 2 kinds (3 Si at a mean 1.73 Å in the crystal). +2 is never the stable charge.", "HSE06": 0.09, "DD-r²SCAN": 0.01, "HISS": 0.01}, {"member": "Sb_N", "note": "It lies on site 2 of N's 2 kinds (3 Si at a mean 1.74 Å in the crystal). Its own record has further notes. In Sb_N(+3), Sb has left its site. In Sb_N(+2), Sb has left its site.", "HSE06": 0.02, "DD-r²SCAN": 0.01, "HISS": 0.0}]}]}